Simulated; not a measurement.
{"material": "amorphous Ga₁₇Se₅₅Te₂₈", "nominal_atomic_percent": {"Ga": 17.0, "Se": 55.0, "Te": 28.0}, "how_its_cells_were_made": "A learned potential (a NEP) cooled 6 melts of about 100 atoms (starting temperature 1200 K) at 0.7 K/ps, under 0.3 GPa, and another, PET-MAD, annealed them. VASP, in r²SCAN+rVV10 without spin, then relaxed each glass's atoms and volume at 0 K. The melts were cooled under a load, which was chosen to bring six trial glasses near their measured densities. So fast a quench leaves more disorder than a real glass has, and the composition may really crystallise or unmix.", "cells": 6, "density": {"method": "The volume that VASP's r²SCAN+rVV10 gave after the learned potential's quench.", "known_error": "It was about 4% under the measured density in 32 chalcogenide glasses and films.", "g_per_cm3": 4.94}, "thermal_conductivity": {"method": "Calculated by the harmonic theory of Allen and Feldman, in r²SCAN+rVV10 without spin, by our plane-wave PAW DFT code. That relaxed each cell's atoms again at its volume, to 0.003 eV/Å, and found its force constants by perturbation theory, at 420 eV and Γ. They were interpolated to 4×4×4 wavevectors, with the long-ranged forces of the Born charges. Those forces are left out in cells 2, 3, 4 and 6, where the filled and empty levels at that k-point, which may be a defect's, lie within 0.5 eV, and the levels there are smeared by 0.05 eV. A mode's diffusivity sums its couplings to the others by the heat flux, and we gave that sum's delta function a Gaussian's standard deviation of 0.32 to 0.36 meV, which is four spacings of the lower half of the modes. The modes have Bose–Einstein statistics, and the structure is frozen at every temperature. Anharmonicity, the long free paths of sound waves, any electrons' heat and a film's interfaces are left out.", "known_error": "It usually reads low, and it failed its check on changes. For about 35 chalcogenide glasses and films at room temperature, it gave a median of about 0.75 of the measured value, and 0.6 to 1.15 for eight in ten. Most bulk selenides read about 0.7, as did Ge₂Sb₂Te₅, the best-measured film, while one laboratory's films and two Te-rich glasses mostly read high. It followed the changes among bulk Ge–Ga–Se glasses, but among like tellurides it did worse than assuming none. Other temperatures are unchecked, and many such glasses soften or crystallise below 600 K.", "numerical_tests": "In tests on about ten chalcogenide cells, another k-point moved the value at 300 K by up to 4%, and the recommended 500 eV by about 1% at most. Leaving out the Born charges' forces lowered it by 2 to 6%. VASP's force constants, with our own sum, gave 7% more in one cell. Twice the atoms moved GeSe₂'s by −1 ± 3%.", "cautions": ["Some of these results are doubtful; see the notes after them."], "at_300_k_w_per_m_k": 0.144, "its_standard_error_over_the_cells": 0.002, "by_cell_at_300_k_w_per_m_k": {"1": 0.149, "2": 0.141, "3": 0.149, "4": 0.138, "5": 0.143, "6": 0.147}, "thermal_diffusivity_at_300_k_mm2_per_s": 0.111, "by_temperature_w_per_m_k": {"100 K": 0.133, "150 K": 0.14, "200 K": 0.142, "250 K": 0.144, "300 K": 0.144, "400 K": 0.145, "500 K": 0.146, "600 K": 0.146}, "notes_on_the_results": {"cautions": ["In cells 4 and 6, some interpolated modes away from Γ are imaginary, and are left out."]}}, "minimum_thermal_conductivity": {"method": "Cahill and Pohl's formula, for comparison, with the speeds of sound from Voigt's averages of VASP's r²SCAN+rVV10 elastic constants. For those a learned potential proposed how the ions follow a strain.", "known_error": "It reads high. For about 35 chalcogenides, the value at 300 K was a median 1.3 times the measured one, and 1.1 to 2.1 for eight in ten. Such cells' Young's moduli average about 14% under the measured ones, so the speeds are probably a little low.", "longitudinal_and_transverse_speeds_km_per_s": [2.3, 1.23], "at_300_k_w_per_m_k": 0.27, "at_high_temperature_w_per_m_k": 0.27}, "thermodynamics": {"method": "Our harmonic sums over the same r²SCAN+rVV10 modes of our DFT code, at constant volume.", "known_error": "They weren't checked against measurements. They leave out anharmonicity, expansion, the glass transition and the configurational entropy.", "heat_capacity_j_per_g_k": {"100 K": 0.203, "150 K": 0.235, "200 K": 0.25, "250 K": 0.258, "300 K": 0.263, "400 K": 0.268, "500 K": 0.27, "600 K": 0.271}, "vibrational_entropy_at_300_k_j_per_k_and_mole_of_atoms": 43.8, "zero_point_energy_mev_per_atom": 23.6}, "vibrations": {"method": "Our sums over the same harmonic r²SCAN+rVV10 modes and Allen–Feldman diffusivities of our DFT code, with the cells pooled. A participation ratio is 1 where all atoms share a mode's energy equally.", "known_error": "They weren't checked against measurements. In four cells of various glasses, VASP's wavenumbers agreed within about 5 cm⁻¹ (root mean square). So small a cell describes the lowest band poorly, and overstates a localised mode's participation ratio.", "columns": ["per cent of the modes", "their mean diffusivity in mm²/s", "per cent of the conductivity at 300 K", "their mean participation ratio at Γ", "per cent of the infrared intensity at Γ, by the Born charges of cells 1 and 5"], "by_wavenumber_per_cm": {"0 to 20": [2.8, 0.441, 11.4, 0.33, 0.9], "20 to 40": [9.7, 0.268, 24.3, 0.41, 3.0], "40 to 60": [11.7, 0.197, 21.6, 0.44, 4.3], "60 to 80": [13.0, 0.149, 18.0, 0.44, 6.3], "80 to 100": [11.5, 0.107, 11.4, 0.43, 5.0], "100 to 120": [7.8, 0.068, 4.9, 0.32, 5.1], "120 to 140": [4.0, 0.039, 1.4, 0.16, 6.6], "140 to 160": [3.1, 0.015, 0.4, 0.08, 4.8], "160 to 180": [5.7, 0.025, 1.3, 0.13, 5.2], "180 to 200": [6.6, 0.025, 1.5, 0.14, 7.0], "200 to 220": [6.7, 0.023, 1.3, 0.14, 12.1], "220 to 240": [6.4, 0.021, 1.2, 0.12, 13.5], "240 to 260": [4.7, 0.018, 0.7, 0.12, 10.7], "260 to 280": [4.1, 0.015, 0.5, 0.09, 6.9], "280 to 300": [1.8, 0.012, 0.2, 0.07, 7.7], "300 to 320": [0.3, 0.006, 0.0, 0.05, 1.0]}}, "run_times": ["r²SCAN+rVV10 relaxation, perturbation theory with a field and Allen–Feldman sums in our DFT code, 2 runs (96 atoms): 3,210 to 4,141 s each on 16 vCPUs (AMD EPYC).", "r²SCAN+rVV10 relaxation, perturbation theory and Allen–Feldman sums in our DFT code, 4 runs (96 to 104 atoms): 3,162 to 4,227 s each on 16 vCPUs (AMD EPYC)."]}